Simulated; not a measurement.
{"formula": "Ca3Mg3InGa2", "space_group": "P-62m", "property": "electric field gradients and quadrupole couplings", "method": {"name": "r²SCAN", "program": "dft", "known_error": "In our tests on 74 crystals, 83 quadrupole couplings of various elements lay typically 10% from the measured ones, and within 25% four times in five, though small ones can be far off."}, "notes": ["The gradients are for atoms at rest. Vzz is the tensor's principal value of largest size. A coupling is the size of eQVzz/h, for the isotope's tabulated quadrupole moment Q (Stone, IAEA, INDC(NDS)-0833, 2021).", "Spin–orbit coupling is left out, which can move the gradients at and beside In. In our tests it moved some heavy elements' by next to nothing, and Bi's in Bi₂Se₃ by over half."], "caution": "Some of these results are doubtful; see the notes after them.", "values": {"sites": {"Ca": {"Vzz_1e21_V_per_m2": -1.13, "asymmetry": 0.99, "isotope": "43Ca", "quadrupole_coupling_size_MHz": 1.12, "highest_NQR_line_MHz": 0.214}, "Mg": {"Vzz_1e21_V_per_m2": 0.65, "asymmetry": 0.25, "isotope": "25Mg", "quadrupole_coupling_size_MHz": 3.12, "highest_NQR_line_MHz": 0.924}, "In": {"Vzz_1e21_V_per_m2": 8.66, "asymmetry": 0.0, "isotope": "115In", "quadrupole_coupling_size_MHz": 162, "highest_NQR_line_MHz": 26.9}, "Ga": {"Vzz_1e21_V_per_m2": 6.53, "asymmetry": 0.0, "Vzz_axis": "along c", "isotope": "69Ga", "quadrupole_coupling_size_MHz": 27.0, "highest_NQR_line_MHz": 13.5}}}, "structure": {"cell": {"a": 7.941, "c": 4.158}, "sites": [["Ca", "3f", 0.4138, 0, 0], ["Mg", "3g", 0.737, 0, 0.5], ["In", "1a", 0, 0, 0], ["Ga", "2d", "1/3", "2/3", 0.5]], "relaxed_in": "r²SCAN", "starting_structure": "a calculated one from the Open Quantum Materials Database"}, "ground_state": {"method": "r²SCAN", "program": "dft", "energy_above_hull_meV_per_atom": 14, "magnetic_order": "none"}, "notes_on_the_results": {"notes": ["By Löwdin's projections, Ga's p orbital along the axis of Vzz holds 0.85 electrons, and the two across it 1.11 each on average. These counts move charge from anions to cations, so they compare only between sites with like neighbours, and to about 0.03 electron. In our tests such counts followed large changes of a gradient, but not always those of about 10%.", "At Ca, Mg and In, a coarser mesh of k-points may change the gradient by up to a quarter, or by 0.04 × 10²¹ V/m² where it is small.", "Where the asymmetry is near 1, Vzz's sign and axis say little."]}, "run_times": {"this_property": ["r²SCAN single point with electric field gradients (9 atoms, 2,420 k-points): 20 s on 16 vCPUs (AMD EPYC).", "r²SCAN single point with electric field gradients (9 atoms, 960 k-points): 24 s on 4 vCPUs (AMD EPYC).", "r²SCAN single point (9 atoms, 588 k-points): 25 s on 4 vCPUs (AMD EPYC).", "Together these used 8.6 vCPU-minutes."]}}